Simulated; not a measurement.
{"formula": "Cs3IF2", "space_group": "Immm", "property": "orbital make-up of the electronic states", "method": {"name": "r²SCAN+rVV10, with Löwdin's projections of the states", "program": "our DFT code", "known_error": "In our tests on 61 crystals, our DFT code and VASP agreed within 0.05 eV on a centre and 1 point on a share nine times in ten, but another choice of orbitals often changes a share by 10 to 60% of itself, and typically moves a centre by 0.1 eV, or by 0.3 for an early metal's d and 0.7 for a metal's p."}, "notes": ["Our DFT code projects the states on free atoms' orbitals, made orthogonal by Löwdin's method, and our own script averages over energy, so counts and shares are approximate.", "A shell's centre is the mean energy of the middle 80% of its filled states, over all its element's atoms, and its marks are the means around their 10% and 90% points. Its count includes its share of the bonds, so a formally empty shell has one too.", "What a shell has below the lowest energy that is counted, as in the 2s bands of N, O and F, is left out, so its count can be short.", "Energies are from the valence-band top, and states are counted down to −12 eV, or −17 for Cs 5p. A shell may have gaps between its marks, so its centre is a mean and needn't be a level. Weight in a distant band can pull a mark far out, and the centre too.", "The shares of the highest filled and the lowest empty state are means over any states that are degenerate with them. Those within 0.3 eV can differ, since a flatter band nearby can outweigh that state.", "The empty d shell of Cs isn't projected on, so the other atoms' shares take in part of that weight.", "These states are calculated without spin–orbit coupling, which would split Cs 5p and I 5p.", "The remaining notes are on the crystal's structure and ground state.", "The gap of a halide in r²SCAN+rVV10 is typically 25 to 35% too narrow, by our tests.", "With spin–orbit coupling a gap in r²SCAN+rVV10 is usually too narrow, so it needn't be nearer the real one than the gap without."], "caution": "Some of these results are doubtful; see the notes after them.", "structure": {"cell": {"a": 5.105, "b": 5.873, "c": 14.582}, "sites": [["Cs", "2a", 0, 0, 0], ["Cs", "4j", 0.5, 0, 0.284], ["I", "2c", 0.5, 0.5, 0], ["F", "4i", 0, 0, 0.1936]], "relaxed_in": "r²SCAN+rVV10", "starting_structure": "a calculated one from the Alexandria database"}, "values": {"filled_shells": {"Cs 5p": {"electrons_per_atom": 5.9, "centre_eV": -6.31, "lower_mark_eV": -6.7, "upper_mark_eV": -5.6}, "I 5p": {"electrons_per_atom": 5.7, "centre_eV": -0.28, "lower_mark_eV": -0.5, "upper_mark_eV": -0.1}, "F 2p": {"electrons_per_atom": 5.9, "centre_eV": -1.23, "lower_mark_eV": -1.9, "upper_mark_eV": -0.9}}, "shares_within_0.3_eV_of_the_valence_band_top_percent": {"I 5p": 93, "F 2p": 2, "the rest": 5}, "shares_within_0.3_eV_of_the_conduction_band_bottom_percent": {"I 5p": 1, "the rest": 99}, "shares_of_the_highest_filled_state_percent": {"I 5p": 96, "F 2p": 1, "the rest": 2}, "shares_of_the_lowest_empty_state_percent": {"the rest": 100}}, "ground_state": {"method": "r²SCAN+rVV10", "program": "our DFT code", "energy_above_hull_meV_per_atom": 24, "magnetic_order": "none"}, "notes_on_the_results": {"notes": ["The highest energy at which Cs 5p holds most of the states is −5.63 eV, and the next band begins 4.05 eV above that.", "The rest of the states lies in shells that aren't named, such as most elements' outer s, or in no orbital, as between the atoms. At the conduction-band bottom it is so large that the named shells are a poor description. Most metals' empty p shells aren't projected on, so their neighbours' counts and shares take in part of that weight."]}, "run_times": {"this_property": ["Our DFT code, r²SCAN+rVV10 single point with density of states (6 atoms, 5×5×5 k-mesh, 12×12×12 k-mesh for the density of states): 18 s on 16 vCPUs (Intel Xeon)."]}}